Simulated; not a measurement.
{"formula": "Zr2Ru6C", "space_group": "Fm-3m", "property": "Mössbauer parameters", "of": {"nucleus": "99Ru"}, "method": {"name": "r²SCAN", "program": "dft", "known_error": "In our tests its isomer shifts missed 11 measured ones by 0.06 mm/s on average, of a range of 1.9."}, "notes": ["The parameters are for atoms at rest. Velocities are for the γ ray of 89.4 keV. The coupling is eQVzz, for the excited level's tabulated quadrupole moment Q of +231 mb (Stone, IAEA, INDC(NDS)-0833, 2021).", "The isomer shift is against Ru metal, from the density at the nucleus by a straight line that is fitted to the measured shifts of 11 sites. Four of those are complex ions, which we calculated in salts of our own choice. We haven't compared this nucleus's calculated couplings with measured ones."], "structure": {"cell": {"a": 7.988}, "sites": [["Zr", "8c", 0.25, 0.25, 0.25], ["Ru", "24e", 0.2571, 0, 0], ["C", "4a", 0, 0, 0]], "relaxed_in": "r²SCAN", "starting_structure": "a calculated one, made by putting other elements into a structure from the Materials Project or the Crystallography Open Database and relaxing it with the learned potential PET-OMat"}, "values": {"sites": {"Ru": {"isomer_shift_mm_per_s": -0.08, "quadrupole_coupling_mm_per_s": -0.46, "Vzz_1e21_V_per_m2": -5.9, "asymmetry": 0, "Vzz_axis": "along ⟨100⟩ (towards a neighbouring C)"}}}, "ground_state": {"method": "r²SCAN", "program": "dft", "energy_above_hull_meV_per_atom": 44, "magnetic_order": "none"}, "notes_on_the_results": {"notes": ["By Löwdin's projections, Ru's d orbitals hold 7.27 electrons, and dxy + dx²−y² − (dxz + dyz)/2 − dz² is +0.23, with z along the axis of Vzz. These counts move charge from anions to cations, so they compare only between sites with like neighbours, and to about 0.03 electron. A positive imbalance makes Vzz more positive, but uneven p orbitals, which aren't counted, often outweigh it."]}, "run_times": {"this_property": ["r²SCAN single point with electric field gradients, 2 runs (9 atoms): 12 s (11×11×11 k-mesh) and 19 s (15×15×15 k-mesh) on 4 vCPUs (AMD EPYC).", "r²SCAN single point (9 atoms, 9×9×9 k-mesh): 10 s on 4 vCPUs (AMD EPYC).", "Together these used 2.7 vCPU-minutes."]}}